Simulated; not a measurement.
{"defect": "La in place of Hf", "place": "2.7 Å from the electrode's outer plane at interface 1", "stack": "monoclinic HfO₂(001) between TiN(111) electrodes", "series": ["La in place of the oxide's cation, in a stack of monoclinic HfO₂(001) between TiN(111) electrodes, by its depth", "Impurities in place of the oxide's cation at interface 1, in a stack of monoclinic HfO₂(001) between TiN(111) electrodes, by the element", "La in place of the oxide's cation at the interface, for monoclinic HfO₂ between electrodes, by the electrode"], "model": "The clean cell has 356 atoms and an area of 159 Å², with sides of 15.3 and 10.4 Å. It repeats the electrode and the oxide with no vacuum, so it's a shorted capacitor with two interfaces, whose outer planes of metal are 18.3 Å apart. The electrode is 7 atomic planes of rock-salt TiN(111), ending in Ti. It's strained by +2.5% and 0.0% in the plane, to fit the oxide, which has r²SCAN's lattice. The oxide has its exact formula, with no further oxygen for the electrode. From interface 1 to 2, its planes of 12 cations have 12, 24, 24, 24, 24, 24 and 12 O atoms before, between and after them. The learned potential PET-MAD annealed its faces from 2200 K, with springs that kept the electrode whole and the layers from mixing. r²SCAN took the lowest of 3 such stacks, tried 28 local disturbances on it (none of the last round lowered it by over 0.06 eV), and relaxed its atoms and period. It is one model, and a real interface has many structures.", "method": "Plane-wave PAW DFT, with waves that fade out about a cutoff of 510 eV and end at 561, a shifted 2×2×1 k-mesh and 0.2 eV of Gaussian smearing, extrapolated to none. The meta-GGA r²SCAN relaxed all the atoms. The screened hybrid HSE06, the meta-GGA LAK and the GGA PBEsol are single points on its structures. Each functional's last run had a search for lower electronic states, and a free spin unless a note says otherwise. A hybrid gives the oxide the widest gap of these, and is the least suited to the metal. The learned potential PET-MAD relaxed 12 starts at this site. r²SCAN relaxed 1 of the resulting forms. Before r²SCAN's lowest form was chosen, another learned potential relaxed 64 distortions of the best so far, and r²SCAN relaxed 2 of the new forms that it gave. The lattice is the clean stack's. Every formation energy includes r²SCAN's step to a 4×4×1 mesh, which is +0.03 eV. The oxide's band edges are its bulk's in the same functional, lined up by the potential at its inner atoms. The cell is neutral, so any charge on the defect comes from the electrodes, whose Fermi level sets it. Every value is for this cell's 6.3 × 10¹³ defects per cm², with no correction to a lone defect. Inside the oxide that density favours smaller charges, lowers a positive defect's levels and raises a negative one's. No value has vibrations or temperature.", "known_errors": "Against 10 measured barriers for electrons, in stacks with stoichiometric interfaces, HSE06 was 1.34 eV off on average (42% of their size), mostly too low. That failed our check, as it did no better between like cases than predicting no change. Against 8 measured barriers for electrons, in stacks with oxidised interfaces, HSE06 was 0.80 eV off on average (25% of their size), mostly too low. That failed our check, as it did no better between like cases than predicting no change. A defect's shift of the barrier had the measured sign in 9 of 9 cases in HSE06, as a median over sites, though 7 of those medians were under 0.1 eV. No formation energy or size of a shift was checked. Where this model's barriers differ from a real gate's, a defect inside the oxide can take another charge there, and its energy differs by about its charge times that. In r²SCAN, doubling the cell's area (at one k-point) lowered the formation energies of charged defects inside the oxide by 0.07 to 0.21 eV in HfO₂ (four cases, averaging 3.5% of their mean size) and by 0.4 to 0.5 eV in SiO₂ (three, 23%). It moved two in amorphous Al₂O₃ by −0.1 and +0.7 eV, the second of which had rebuilt the small cell's glass, and two at an interface by up to 0.06 eV. A harder search, from other random starts, agreed within 0.02 eV in 22 of 23 sampled cases, and lowered one O vacancy in a glass by 1.4 eV (23%). Both used only PET-MAD. Further starts from another learned potential lowered 5 of 50 cases by over 0.1 eV, by a median of 0.4 eV (19%) and up to 4.8, and the method says whether this case had those. No search annealed, so a lower form can still be missed, above all in a glass.", "notes": ["In PBEsol the oxide's inner atoms hold a little charge at the Fermi level, in the tails of the electrode's states or in states of their own.", "HSE06 gave no result. It ran out of memory or crashed, on the largest machine too."], "conventions": "A formation energy exchanges atoms with double hcp La and hcp Hf. A solid element has its r²SCAN structure and no spin, and a hybrid's energy for a metal is a doubtful zero. Edges and peaks count from the Fermi level, and the near atoms' places from the defect, with z rising through the oxide from interface 1 to 2. The barrier runs from the Fermi level to the oxide's conduction edge. The bands' shift fades towards a far electrode because the two are shorted. The barrier's shift follows that of the bands back to the nearer interface, and a positive one raises the electrode's effective work function. A peak is one in the density of Kohn–Sham states on the oxide's atoms near the defect, between −5 and +2.8 eV, and isn't a charge transition level. An orbital of both spins that lay wholly on those atoms would count as two states.", "the_site_in_the_clean_stack_in_r²SCAN": [{"atom": "Hf163", "bonds_angstrom": ["O 2.05", "O 2.08", "O 2.12", "O 2.15", "O 2.18", "O 2.18"], "bader_charge": 2.51}], "formation_energy_eV": {"LAK": 0.21, "r²SCAN": -0.1, "PBEsol": -0.41}, "electron_barrier_of_the_clean_interface_eV": {"LAK": 0.58, "r²SCAN": 0.5, "PBEsol": 0.34}, "shift_of_that_barrier_eV": {"LAK": 0.22, "r²SCAN": 0.21, "PBEsol": 0.19}, "agreement_of_the_functionals": {"formation_energy": "opposite signs, with a spread of 0.62 eV, or 258% of its mean size", "shift_of_the_barrier": "the same sign in all, with a spread of 0.03 eV, or 15% of its mean size"}, "relaxed_structure": {"r²SCAN": {"bonds_angstrom": {"La357": {"O170": 2.29, "O151": 2.34, "O187": 2.4, "O173": 2.42, "O144": 2.47, "O180": 2.5}}, "new_bonds_between_host_atoms_angstrom": {"O151–Hf157": 1.99}, "broken_bonds_angstrom": {"Ti129–O151": 3.41, "Ti132–O151": 2.76}, "largest_move_of_a_host_atom_angstrom": {"within 5 Å": 1.05, "beyond": 0.09}, "near_atoms_angstrom": {"La357": [0.0, 0.0, 0.0], "O170": [-1.64, 1.43, 0.75], "O151": [-1.22, -1.76, -0.93], "O187": [-0.88, -0.91, 2.04], "O173": [1.7, -1.19, 1.25], "O144": [0.92, 1.8, -1.42], "O180": [1.26, 1.58, 1.48], "Ti129": [-0.57, 1.01, -2.81], "Ti132": [0.9, -1.76, -2.69], "Hf194": [-2.41, 0.38, 2.41], "Hf155": [2.42, -2.57, -0.1], "Hf156": [2.42, 2.62, -0.12], "Hf197": [0.46, -2.2, 2.82], "Hf192": [2.7, 0.36, 2.42], "O168": [3.53, 1.1, 0.6], "Ti133": [2.4, 0.95, -2.72], "Ti128": [-2.18, -1.62, -2.69]}}}, "other_minima_without_the_electronic_search": {"r²SCAN": [{"eV_higher": 0.24, "bonded_to": "six O"}, {"eV_higher": 0.66, "bonded_to": "six O"}]}, "electrons": {"LAK": {"oxide_edges_nearest_the_defect_in_the_clean_stack_eV": {"valence": -4.2, "conduction": 0.6}, "those_edges_as_the_layer_of_defects_shifts_them_eV": {"valence": -4.13, "conduction": 0.68}, "peaks_that_it_adds_in_that_gap": "none found", "bader_electrons_gained_by_the_electrode": 0.49, "bader_charges": {"La357": 1.94, "O170": -1.35, "O151": -1.37, "O187": -1.36, "O173": -1.4, "O144": -1.46, "O180": -1.4}, "their_changes_from_the_clean_stack": {"O170": 0.02, "O151": 0.07, "O187": 0.03, "O173": 0.02, "O144": 0.02, "O180": 0.02}, "spin_on_the_near_atoms_muB": 0.62, "shift_of_the_oxide's_bands_eV_by_distance_from_that_interface": {"4 Å": 0.11, "7 Å": 0.15, "9 Å": 0.12, "12 Å": 0.08, "15 Å": 0.05}}, "r²SCAN": {"oxide_edges_nearest_the_defect_in_the_clean_stack_eV": {"valence": -4.07, "conduction": 0.52}, "those_edges_as_the_layer_of_defects_shifts_them_eV": {"valence": -4.0, "conduction": 0.59}, "peaks_that_it_adds_in_that_gap": "none found", "bader_electrons_gained_by_the_electrode": 0.43, "bader_charges": {"La357": 1.9, "O170": -1.33, "O151": -1.35, "O187": -1.33, "O173": -1.38, "O144": -1.45, "O180": -1.37}, "their_changes_from_the_clean_stack": {"O170": 0.02, "O151": 0.08, "O187": 0.03, "O173": 0.02, "O144": 0.02, "O180": 0.02}, "spin_on_the_near_atoms_muB": 0.1, "shift_of_the_oxide's_bands_eV_by_distance_from_that_interface": {"4 Å": 0.1, "7 Å": 0.14, "9 Å": 0.12, "12 Å": 0.08, "15 Å": 0.05}}, "PBEsol": {"oxide_edges_nearest_the_defect_in_the_clean_stack_eV": {"valence": -3.61, "conduction": 0.36}, "those_edges_as_the_layer_of_defects_shifts_them_eV": {"valence": -3.54, "conduction": 0.43}, "peaks_that_it_adds_in_that_gap": "none found", "bader_electrons_gained_by_the_electrode": 0.34, "bader_charges": {"La357": 1.81, "O170": -1.28, "O151": -1.3, "O187": -1.27, "O173": -1.32, "O144": -1.4, "O180": -1.31}, "their_changes_from_the_clean_stack": {"O170": 0.01, "O151": 0.07, "O187": 0.03, "O173": 0.03, "O144": 0.02, "O180": 0.02}, "spin_on_the_near_atoms_muB": 0.0, "shift_of_the_oxide's_bands_eV_by_distance_from_that_interface": {"4 Å": 0.09, "7 Å": 0.13, "9 Å": 0.11, "12 Å": 0.07, "15 Å": 0.04}}}, "run_times": ["search of the defect's forms with the learned potential PET-MAD (356 atoms): 192 s on 16 vCPUs (AMD EPYC).", "relaxation with r²SCAN, 3 runs (356 atoms): 173 to 3,591 s each on 32 vCPUs (AMD EPYC, AMD EPYC 9755).", "single point with r²SCAN (356 atoms): 2,931 s on 32 vCPUs (AMD EPYC).", "relaxations with a learned potential, and not DFT (356 atoms): 12 s on one shared H100.", "run in the DFT code that needed a larger machine (356 atoms): 5,382 s on 32 vCPUs (Intel Xeon).", "relaxation with r²SCAN (356 atoms): 83 s on one H100.", "single point with r²SCAN, 2 runs (356 atoms): 135 to 249 s each on one H100.", "single point with r²SCAN (356 atoms): 140 s on one H200.", "single point with HSE06 (356 atoms): 3,213 s on one H200.", "single point with HSE06, with no result as it ran out of memory: 1,547 s on one H100.", "run in the DFT code that needed a larger machine (356 atoms): 6,388 s on 60 vCPUs (AMD EPYC).", "single point with LAK (356 atoms): 3,915 s on 32 vCPUs (AMD EPYC).", "single point with LAK (356 atoms): 162 s on one H100.", "single point with PBEsol (356 atoms): 675 s on 32 vCPUs (AMD EPYC).", "single point with PBEsol (356 atoms): 51 s on one H100."]}